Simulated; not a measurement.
{"formula": "Tb2Rh3Sn5", "space_group": "Cmc2_1", "property": "plasma frequency and Fermi velocity", "method": {"name": "r²SCAN", "program": "Our DFT code and BoltzTraP2 26.3.1", "known_error": "In our tests on 28 metals, its plasma frequencies missed the measured ones by 13% in the median and were mostly too high, most of all in the magnets Fe and FeSn, at 1.7 and 2.6 times the measured."}, "notes": ["BoltzTraP2 interpolated the bands from 1610 irreducible k-points. The sums over the Fermi surface are at 300 K, without spin–orbit coupling. The plasma frequency is Drude's, unscreened. All electrons are taken to have one mean free path λ, which isn't calculated. Correlations that make electrons heavier are left out.", "The remaining notes are on the crystal's structure and ground state.", "Tb is calculated as trivalent, with its 4f electrons held in the core, so their moment and levels are left out. Its PAW file is pslibrary's, regenerated with an added f projector that was set by agreement with VASP.", "The ground state's values with spin–orbit coupling are our DFT code's without it, plus the changes that VASP finds in r²SCAN, since our DFT code can't add it with our PAW files that hold 4f electrons in the core."], "structure": {"cell": {"a": 4.414, "b": 26.386, "c": 7.22}, "sites": [["Tb", "4a", 0, 0.0246, 0], ["Tb", "4a", 0, 0.3282, 0.0212], ["Rh", "4a", 0, 0.1064, 0.7457], ["Rh", "4a", 0, 0.2776, 0.529], ["Rh", "4a", 0, 0.4494, 0.7778], ["Sn", "4a", 0, 0.0962, 0.3754], ["Sn", "4a", 0, 0.2053, 0.8145], ["Sn", "4a", 0, 0.2101, 0.2417], ["Sn", "4a", 0, 0.3799, 0.4931], ["Sn", "4a", 0, 0.4525, 0.1615]], "relaxed_in": "r²SCAN", "starting_structure": "a calculated one from the Materials Project"}, "values": {"plasma_frequency_eV": 3.19, "rms_fermi_velocity_1e5_m_per_s": 4.49, "resistivity_times_mean_free_path_1e-16_ohm_m2": 23.2, "lowest_plasma_frequency_eV": 1.45, "highest_plasma_frequency_eV": 4.81, "resistivity_times_mean_free_path_along_best_axis_1e-16_ohm_m2": 10.8, "resistivity_times_mean_free_path_along_worst_axis_1e-16_ohm_m2": 96.2}, "ground_state": {"method": "r²SCAN", "program": "our DFT code", "energy_above_hull_meV_per_atom": 0, "magnetic_order_without_4f_moments": "none"}, "notes_on_the_results": {"notes": ["The plasma frequency is 4.81 eV along a, 2.29 along c and 1.45 along b, with a root mean square of 3.19. On their own k-mesh, these sums have 0.41 states per eV and atom at the Fermi level.", "The resistivity times λ is 10.8 × 10⁻¹⁶ Ω m² along a, 37.7 along c and 96.2 along b, with a harmonic mean of 23.2."]}, "run_times": {"this_property": ["Our DFT code, r²SCAN single point with band energies, 10 runs (20 atoms, 120 k-points): from 44 s (bands at 62 k-points) to 4.0 min (bands at 805 k-points) on 16 vCPUs (AMD EPYC), summing to 23 min.", "BoltzTraP2, band interpolation and Boltzmann transport, 5 runs (20 atoms, 10 bands): from 2 s (62 irreducible k-points) to 14 s (1,610 irreducible k-points) on 4 vCPUs (AMD EPYC), summing to 26 s.", "Together these used 6.0 vCPU-hours."]}}